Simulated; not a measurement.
{"formula": "ScZrAl4", "space_group": "F-43m", "property": "electric field gradients and quadrupole couplings", "method": {"name": "r²SCAN", "program": "dft", "known_error": "In our tests on 74 crystals, 83 quadrupole couplings of various elements lay typically 10% from the measured ones, and within 25% four times in five, though small ones can be far off."}, "notes": ["The gradients are for atoms at rest. Vzz is the tensor's principal value of largest size. A coupling is the size of eQVzz/h, for the isotope's tabulated quadrupole moment Q (Stone, IAEA, INDC(NDS)-0833, 2021)."], "structure": {"cell": {"a": 7.523}, "sites": [["Sc", "4a", 0, 0, 0], ["Zr", "4c", 0.25, 0.25, 0.25], ["Al", "16e", 0.6249, 0.6249, 0.6249]], "relaxed_in": "r²SCAN", "starting_structure": "a calculated one from the Alexandria database"}, "values": {"sites": {"Sc": {"Vzz_1e21_V_per_m2": 0.0}, "Zr": {"Vzz_1e21_V_per_m2": 0.0}, "Al": {"Vzz_1e21_V_per_m2": 0.67, "asymmetry": 0.0, "Vzz_axis": "along ⟨111⟩", "isotope": "27Al", "quadrupole_coupling_size_MHz": 2.37, "highest_NQR_line_MHz": 0.71}}}, "ground_state": {"method": "r²SCAN", "program": "dft", "energy_above_hull_meV_per_atom": 2, "magnetic_order": "none"}, "notes_on_the_results": {"notes": ["Among the atoms of Al, Vzz lies along 4 different directions.", "By Löwdin's projections, Al's p orbital along the axis of Vzz holds 0.69 electrons, and the two across it 0.86 each on average. These counts move charge from anions to cations, so they compare only between sites with like neighbours, and to about 0.03 electron. In our tests an imbalance of under 0.2 electron followed the gradient poorly."]}, "run_times": {"this_property": ["r²SCAN single point with electric field gradients, 2 runs (6 atoms): 7 s (12×12×12 k-mesh) and 14 s (16×16×16 k-mesh) on 4 vCPUs (AMD EPYC).", "r²SCAN single point (6 atoms, 1,024 k-points): 6 s on 4 vCPUs (AMD EPYC).", "Together these used 1.8 vCPU-minutes."]}}